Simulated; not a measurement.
{"formula": "Fe3Rh12Zn", "space_group": "P4/mmm", "property": "Bader charges", "method": {"name": "r²SCAN, with Bader's analysis of the density", "program": "our DFT code", "known_error": "In our tests on over 100 crystals, our DFT code's and VASP's mean charges of an element differed by 0.01 e in the median, and by about 0.3 e at most, in perchlorates, where our DFT code's match a calculation with all the electrons."}, "notes": ["Sites are numbered by element in the order of the structure's list, and are given only where an element's atoms differ by 0.05 e or more.", "A Bader charge is not an oxidation state: in a salt it's usually smaller, and in an alloy it also counts how the atoms share the space.", "Our own script averages the atoms' charges, and gives any maximum of the density on a bond between two like atoms of a non-metal or metalloid to those atoms.", "Electrons between the atoms, as in an electride, count as an atom's unless the density has a maximum there.", "The remaining notes are on the crystal's structure and ground state.", "r²SCAN puts the magnetic metals Cr, Fe and Co too low in energy beside many of their compounds, so one that has been made can seem unstable, most of all where that element is among its competing phases.", "r²SCAN can give a metal moments that are too large, or that the real one lacks, and can choose the wrong order."], "caution": "The crystal's structure or ground state is in some doubt; see the notes after the results.", "values": {"mean_charges_e": {"Fe": 0.79, "Rh": -0.24, "Zn": 0.53}, "charges_of_unlike_sites_e": {"Rh1": -0.25, "Rh2": -0.21, "Rh3": -0.25, "Rh4": -0.26, "Rh5": -0.23}, "mean_basin_volumes_Å3": {"Fe": 9.8, "Rh": 14.7, "Zn": 10.3}}, "structure": {"cell": {"a": 3.782, "c": 15.11}, "sites": [["Fe", "1a", 0, 0, 0], ["Fe", "2g", 0, 0, 0.2512], ["Rh", "1c", 0.5, 0.5, 0], ["Rh", "1d", 0.5, 0.5, 0.5], ["Rh", "2h", 0.5, 0.5, 0.2481], ["Rh", "4i", 0, 0.5, 0.1244], ["Rh", "4i", 0, 0.5, 0.3727], ["Zn", "1b", 0, 0, 0.5]], "relaxed_in": "r²SCAN", "starting_structure": "a calculated one from the Alexandria database"}, "ground_state": {"method": "r²SCAN", "program": "our DFT code", "energy_above_hull_meV_per_atom": 56, "magnetic_order": "antiferromagnetic", "kind_of_order_is_decided_in_this_method": false}, "notes_on_the_results": {"notes": ["The remaining notes are on the crystal's structure and ground state.", "The magnetic order is undecided, since the lowest states are too close to rank with confidence."]}, "run_times": {"this_property": ["Our DFT code, r²SCAN single point with Bader charges (32 atoms, 648 k-points, spin-polarised): 4.3 min on 16 vCPUs (AMD EPYC)."]}}